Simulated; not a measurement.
{"formula": "Ni4PdPt", "space_group": "C2/m", "property": "relaxed structure and formation energy", "method": {"name": "r²SCAN", "program": "dft", "known_error": "On magnetic metals in our tests, it missed measured formation enthalpies by 0.08 eV per atom and volumes by 2% on average. Its competing phases and elements may have used any of our builds. Put on one zero, their energies agreed within 0.13 meV per atom in nine of ten, but about one magnetic run in fifty ended in another state."}, "notes": ["A learned potential took the relaxation's first steps, and DFT finished it. No distortion of lower symmetry was looked for, except any that an order of spins or orbitals brings, so the crystal may be unstable against one.", "The values with spin–orbit coupling rest on a further run, with no atom moved and the spins started along c. All the others leave it out.", "The hull is built from a list of measured and predicted phases of these elements, in the same method. Most of those were relaxed by a learned potential and then loosely by DFT, which in a few left the potential's cell as it was.", "In our tests the cohesive energies of 22 transition metals missed by 0.4 eV per atom on average, and a compound carries its elements' errors in proportion.", "The states at the Fermi level are averaged over about 0.1 eV.", "A label such as Ni1 counts that element's sites, in the structure's order.", "The formation energy is relative to ferromagnetic fcc Ni, fcc Pd (ferromagnetic in r²SCAN, unlike the real metal; the moments lower that metal by about 10 meV per Pd atom) and fcc Pt.", "Our list of phases has no other structure of this formula, so none was compared.", "r²SCAN can give a metal moments that are too large, or that the real one lacks, and can choose the wrong order."], "values": {"formation_energy_eV_per_atom": -0.027, "energy_above_hull_meV_per_atom": 38, "cohesive_energy_eV_per_atom": 4.76, "band_gap_eV": 0.0, "states_at_fermi_level_per_eV_per_atom": 1.2, "unenhanced_sommerfeld_coefficient_mJ_per_K2_per_mol_of_atoms": 2.83, "density_g_per_cm3": 12.14, "volume_Å3_per_atom": 12.23, "magnetic_order": "ferromagnetic", "kind_of_order_is_decided_in_this_method": true, "net_moment_μB_per_formula_unit": 3.93, "formation_energy_with_spin_orbit_eV_per_atom": -0.025, "band_gap_with_spin_orbit_eV": 0.0, "states_at_fermi_level_with_spin_orbit_per_eV_per_atom": 1.2, "dimensions_of_bonding": 3, "is_polar": false, "nearest_neighbours_Å": {"Ni–Ni": 2.52, "Ni–Pt": 2.55, "Ni–Pd": 2.57}, "neighbours": {"Ni1": "7 Ni at 2.53 to 2.66 Å, 3 Pd (1 at 2.57 and 2 at 2.58 Å) and 2 Pt at 2.59 Å [cuboctahedron]", "Ni2": "7 Ni at 2.52 to 2.70 Å, 3 Pt (1 at 2.55 and 2 at 2.60 Å) and 2 Pd at 2.60 Å [cuboctahedron]", "Pd": "10 Ni (2 at 2.57, 4 at 2.58 and 4 at 2.60 Å) and 2 Pt at 2.64 Å [cuboctahedron]", "Pt": "10 Ni (2 at 2.55, 4 at 2.59 and 4 at 2.60 Å) and 2 Pd at 2.64 Å [cuboctahedron]"}, "lowest_mixture_of_other_formulas": [{"formula": "Ni3Pt", "space_group": "Pm-3m", "share_of_atoms": 0.667, "formation_energy_eV_per_atom": -0.09, "structure_is_from": "the Materials Project"}, {"formula": "NiPd3", "space_group": "P4/mmm", "share_of_atoms": 0.222, "formation_energy_eV_per_atom": -0.023, "structure_is_by_analogy": true}, {"formula": "Ni", "share_of_atoms": 0.111}], "energy_above_that_mixture_meV_per_atom": 38}, "structure": {"cell": {"a": 4.431, "b": 7.8, "c": 4.434, "beta": 106.73}, "sites": [["Ni", "4g", 0, 0.3293, 0], ["Ni", "4h", 0, 0.1734, 0.5], ["Pd", "2a", 0, 0, 0], ["Pt", "2d", 0, 0.5, 0.5]], "relaxed_in": "r²SCAN", "before_relaxation": {"source": "a calculated one from the Alexandria database", "space_group": "C2/m", "cell": {"a": 4.474, "b": 7.874, "c": 4.486, "beta": 107.03}, "sites": [["Ni", "4g", 0, 0.3296, 0], ["Ni", "4h", 0, 0.1727, 0.5], ["Pd", "2a", 0, 0, 0], ["Pt", "2d", 0, 0.5, 0.5]]}}, "run_times": {"relaxation_and_ground_state": ["The learned potential PET-OMat, first guess at the structure, which DFT may not use (6 atoms): 10 s on 4 vCPUs (AMD EPYC).", "r²SCAN single point, 11 runs (6 atoms): from 12 s (5×5×5 k-mesh, spin-polarised) to 79 s (600 k-points, spin-polarised, light settings) on 4 vCPUs (AMD EPYC), summing to 6.6 min.", "r²SCAN single point, 23 runs (spin-polarised): from 11 s (12 atoms, 320 k-points, light settings) to 48 s (12 atoms, 300 k-points, light settings) on 16 vCPUs (AMD EPYC), summing to 10 min.", "r²SCAN relaxation, 4 runs (spin-polarised): from 17 s (6 atoms, 525 k-points, 5 steps) to 51 s (12 atoms, 294 k-points, 7 steps) on 16 vCPUs (AMD EPYC), summing to 2.4 min.", "r²SCAN single point with band energies, 2 runs (6 atoms, 11×11×11 k-mesh, spin-polarised): 20 s (bands at 423 k-points) and 26 s (bands at 424 k-points) on 16 vCPUs (AMD EPYC).", "r²SCAN single point with density of states (6 atoms, 294 k-points, 2,352-point k-mesh for the density of states, spin-polarised): 17 s on 16 vCPUs (AMD EPYC).", "r²SCAN+SOC single point with density of states (6 atoms, 294 k-points, 2,352-point k-mesh for the density of states): 65 s on 16 vCPUs (AMD EPYC).", "Together these used 4.3 vCPU-hours."]}}